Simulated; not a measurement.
{"what": "The least recoil energy that knocks HfF₄ off a surface, as in sputtering and in the ion step of plasma atomic layer etching", "surface": "a rearranged form of fluorinated monoclinic HfO₂(-111), with F, then modified (O replaced by 2 F: 6 in the cell, or 4.6 per nm²)", "kick": "It's given to the group HfF₄, led by its Hf, with ligands that it shared with its neighbours, along the outward normal. All its atoms get the same velocity, whereas a real collision usually hits one. Of a recoil of the Hf alone, only 70% would be the motion of the group as a whole, so its threshold could be quite different.", "series": "Other records change the material, its ending, the modifier, its coverage, the kicked atoms or the angle.", "method": "Born–Oppenheimer molecular dynamics in plane-wave PAW DFT, with r²SCAN in VASP, a cutoff of 400 eV and no dipole correction. It has Γ alone, Gaussian smearing of 0.08 eV, whose free energy it follows, and the PAW files F, Hf_pv and O.", "search": "The kicked atoms are given one common velocity, and the rest start still, at 0 K. Velocity Verlet moves them on VASP's forces, with no thermostat and a time step that keeps each move under about 0.1 Å. As bonds stretch, the electrons are solved again from spin-polarised starts, and a lower state is taken. A trial near the threshold then goes back to about where that state became the lower. The energy that it still gains is added to the outward motion of the kicked atoms and their ligands. A trial ends once the leading atom has turned back, or has come clear, with whatever it carries, by 2.5 Å more than the covalent radii's sum and at least 4 Å, or by 0.8 Å less once it's over the whole slab and pulled by under 0.2 eV/Å. One that does neither in 1.6 ps or 700 steps, or that nears the slab's next image, counts as not leaving. One that is clear counts as leaving if it has energy to spare. That is its kinetic energy along the normal, less the binding that remains and the numerical drift of the total energy, of which a hot molecule, or one with atoms that weren't kicked, is charged only its rise's share. The binding comes from the slab and the fragment calculated apart, each neutral and as it stands. Kicks are tried until one that takes it off and one that doesn't lie within 6%. That assumes that a stronger kick never does less, which can fail where the atom runs into others or can take them with it. Where that seemed likely, a weaker kick was tried too.", "limits": "This is one site and one direction, and counts only the first flight. What leaves is taken to be neutral, and the electrons stay in their lowest state that was found. Their total spin is free to change, which a real flight may be too quick for, and would then cost more. There are no vibrations, which would spread the threshold, and no spin–orbit coupling, which would lower it for a heavy open-shell atom. It isn't the ion energy at which sputtering begins, since an ion passes on only part of its energy, and that has to be turned outwards.", "check_against_measurements": "Three thresholds in r²SCAN were checked against electron-beam damage. A threshold's largest part is the energy to free an atom, which was checked by 24 elements' cohesive energies, without zero-point or spin–orbit terms. In r²SCAN those are a mean of 0.36 eV (6%) off, and the differences between elements 0.51 eV (25%), of which 94% have the right sign. The three thresholds meet the marks that were set beforehand, and those differences miss theirs, of 20%. Neither check has a surface of this sort, so it's unchecked.", "slab": "Hf₃₆F₆₀O₄₂, over 131 Å². The slab was cut from the bulk crystal, with 3 trilayers, of which the lowest is held. Some of the top layer's O were each exchanged for two F, at places that were sought with the learned potential PET-MAD and ranked in r²SCAN+rVV10. That layer is an oxyfluoride, with about a quarter of the F below the surface. Its back has the same ending, which is held too. All that, and any count in its name, describes the surface as it was first made. A further search with nothing added, on learned potentials and then in DFT, found a rearranged form, which is the start here. Its energy against the first, in eV a cell, is -1.99 in r²SCAN+rVV10, -4.45 in RPBE and -2.62 in rev-vdW-DF2. Back bonds broken: 9 Hf–O and 16 Hf–F. New ones: 8 Hf–F and 11 Hf–O. Some F has gone into the slab, down to 4.9 Å under its top cation. A real surface needn't have this form. The modified layer is the lowest, in r²SCAN+rVV10 in our DFT code, of those that learned potentials proposed after 12,361 trial structures. A plasma leaves a layer that is less ordered, and often thicker. Its lattice is r²SCAN+rVV10's, from our DFT code. Its free atoms were relaxed in r²SCAN in VASP, to a largest force of 0.04 eV/Å.", "threshold_in_r²SCAN": {"eV": 4.23, "between_eV": [4.031, 4.253], "found": "where the spare energy vanishes, by interpolation", "the_Hf_leaves_just_above_it_as": "HfF₄", "ratio_to_the_frozen_removal_energy": 0.72}, "the_kicked_atoms": {"about": "In r²SCAN, before the kick. Bader's charges scatter by about 0.1 e between like atoms.", "kicked_mass_Da": 254.5, "depth_of_the_Hf_under_the_highest_atom_Å": 1.26, "bonds_to_the_rest_Å": {"Hf–F": [2.13, 2.15], "F–Hf": [2.12, 2.12]}, "bonds_within_the_group_Å": {"Hf–F": [1.87, 1.87, 2.05, 2.07]}, "Bader_charges_e": {"the_kicked_Hf": 2.77, "the_whole_group": 0.04, "mean_of_the_atoms_that_hold_it": {"F": -0.73, "Hf": 2.8}}, "the_slab's_gap_on_these_k_points_eV": 5.18}, "frozen_removal_energy": {"about": "The energy to take the kicked atoms far away with every atom frozen, theirs and the slab's, as single points on the r²SCAN structure. The slab and the free atoms are each neutral, and each the lowest that a few starting spins led to. The other methods start from r²SCAN's electronic states, and only rVV10 has long-range dispersion. Nothing relaxes, so it's more than a desorption energy.", "eV": {"r²SCAN": 5.86, "r²SCAN+rVV10": 6.23, "PBEsol": 5.39, "RPBE": 3.96, "HSE06": 5.45}, "the_methods": "agree that it costs energy", "spread_eV": 2.27, "spread_%_of_r²SCAN's": 38.8, "moments_in_r²SCAN_μB": {"free HfF₄": 0, "the slab that is left": 0.0}}, "trials_in_r²SCAN": [{"kick_eV": 4.031, "outcome": "HfF₄ comes clear, but would fall back", "after_fs": 920, "steps_calculated": 308, "highest_rise_of_the_group's_centre_Å": 4.69, "binding_that_remains_eV": 0.04, "spare_eV": -0.07, "drift_of_the_total_energy_%_of_the_kick": 22.5}, {"kick_eV": 4.253, "outcome": "HfF₄ leaves", "after_fs": 716, "steps_calculated": 240, "highest_rise_of_the_group's_centre_Å": 4.59, "binding_that_remains_eV": 0.04, "spare_eV": 0.01, "drift_of_the_total_energy_%_of_the_kick": 18.5}, {"kick_eV": 4.487, "outcome": "HfF₄ leaves", "after_fs": 536, "steps_calculated": 180, "highest_rise_of_the_group's_centre_Å": 4.44, "binding_that_remains_eV": 0.04, "spare_eV": 0.31, "drift_of_the_total_energy_%_of_the_kick": 12.2}, {"kick_eV": 5.099, "outcome": "HfF₄ leaves", "after_fs": 362, "steps_calculated": 122, "highest_rise_of_the_group's_centre_Å": 4.2, "binding_that_remains_eV": 0.05, "spare_eV": 0.77, "drift_of_the_total_energy_%_of_the_kick": 8.5}, {"kick_eV": 8.498, "outcome": "HfF₄ leaves", "after_fs": 176, "steps_calculated": 60, "highest_rise_of_the_group's_centre_Å": 3.58, "kinetic_energy_along_the_normal_eV": 4.78, "binding_that_remains_eV": 0.08, "spare_eV": 4.4, "drift_of_the_total_energy_%_of_the_kick": 3.5}], "the_slowest_flight_that_left": {"about": "In r²SCAN, after the kick of 4.253 eV. The rise, the kinetic energy and the pull are along the normal, for the centre of mass of the kicked atoms with any ligands that hung on them, less any that have broken away. Their moment is that within the PAW spheres, which hold only part of it.", "columns": ["fs", "rise_Å", "kinetic_energy_eV", "the_cell's_potential_energy_eV", "pull_back_eV_per_Å", "moment_μB"], "rows": [[32.04, 0.53, 2.8, 1.04, 3.28, 0.0], [71.04, 1.03, 1.73, 2.14, 1.62, 0.0], [119.04, 1.51, 1.04, 2.62, 1.05, 0.0], [185.04, 2.02, 0.67, 2.96, 0.33, 0.0], [263.04, 2.5, 0.4, 3.25, 0.13, 0.0], [359.03, 3.01, 0.29, 3.28, 0.25, 0.0], [467.03, 3.51, 0.28, 3.23, 0.1, 0.0], [578.03, 4.01, 0.25, 3.35, 0.07, 0.0], [695.02, 4.51, 3.45, 0.07, 0.0]], "hardest_pull_eV_per_Å": 3.66, "at_a_rise_of_Å": 0.39, "as_HfF₄_comes_clear": {"angle_from_the_normal_deg": 52, "kinetic_energy_of_its_sideways_motion_eV": 0.34, "kinetic_energy_of_its_rotation_and_vibration_eV": 0.27, "kinetic_energy_of_the_slab_eV": 0.69, "largest_move_of_an_atom_of_the_slab_Å": 0.97}}, "tests_of_the_method": {"The frozen removal energy in r²SCAN on a shifted 2×2 mesh": {"eV": 5.85, "difference_eV": 0.0, "difference_%": -0.1}}, "structure": {"about": "In Å, with atoms counted from 0.", "cell": [[11.87, 0.0, 0.0], [-4.945, 11.033, 0.0], [0.0, 0.0, 27.2]], "symbols": ["F", "F", "F", "F", "F", "F", "F", "F", "F", "F", "F", "F", "F", "F", "F", "F", "F", "F", "Hf", "Hf", "Hf", "O", "O", "O", "Hf", "Hf", "Hf", "Hf", "Hf", "Hf", "F", "F", "F", "Hf", "Hf", "Hf", "F", "F", "F", "O", "O", "O", "O", "O", "O", "O", "O", "O", "O", "O", "O", "O", "O", "O", "O", "O", "O", "Hf", "Hf", "Hf", "O", "O", "O", "Hf", "Hf", "Hf", "Hf", "Hf", "Hf", "O", "O", "O", "Hf", "Hf", "Hf", "O", "O", "O", "O", "O", "O", "O", "O", "O", "O", "O", "F", "Hf", "Hf", "Hf", "F", "Hf", "Hf", "Hf", "Hf", "Hf", "Hf", "Hf", "Hf", "Hf", "F", "F", "F", "F", "F", "F", "F", "O", "F", "F", "F", "F", "F", "F", "F", "F", "F", "F", "F", "O", "F", "O", "O", "F", "F", "F", "F", "F", "F", "F", "F", "F", "F", "F", "F", "F", "F", "F"], "positions": [[-1.868, 9.308, 2.0], [3.736, 5.632, 2.0], [9.338, 1.95, 2.002], [0.893, 5.012, 2.549], [6.496, 1.331, 2.55], [7.156, 8.689, 2.55], [2.478, 2.904, 2.79], [3.136, 10.257, 2.793], [8.741, 6.584, 2.793], [-0.059, 2.375, 2.91], [6.208, 6.051, 2.912], [0.603, 9.726, 2.913], [7.902, 3.656, 3.112], [2.297, 7.333, 3.113], [-3.308, 11.009, 3.113], [10.588, 0.273, 3.436], [4.982, 3.952, 3.436], [-0.624, 7.63, 3.437], [-1.566, 9.832, 3.786], [9.644, 2.478, 3.787], [4.039, 6.155, 3.787], [4.238, 0.622, 3.831], [-1.368, 4.301, 3.831], [4.898, 7.978, 3.832], [0.721, 3.875, 4.045], [6.986, 7.552, 4.046], [6.326, 0.195, 4.047], [3.796, 2.488, 4.232], [4.457, 9.844, 4.234], [-1.809, 6.166, 4.234], [2.743, 4.551, 4.499], [8.348, 0.873, 4.5], [-2.862, 8.229, 4.502], [1.144, 7.705, 4.713], [6.749, 4.027, 4.713], [0.484, 0.349, 4.714], [1.806, 2.053, 4.871], [8.072, 5.729, 4.874], [2.467, 9.407, 4.875], [5.873, 2.157, 4.941], [0.267, 5.835, 4.941], [6.533, 9.512, 4.942], [-0.677, 2.062, 5.205], [5.588, 5.74, 5.205], [-0.017, 9.419, 5.206], [8.494, 3.226, 5.455], [2.889, 6.904, 5.455], [-2.716, 10.583, 5.456], [4.45, 10.226, 6.184], [3.804, 2.879, 6.178], [-1.804, 6.574, 6.167], [6.603, 0.168, 6.528], [0.987, 3.847, 6.471], [7.249, 7.555, 6.535], [0.872, 7.629, 6.786], [0.209, 0.271, 6.776], [6.465, 3.93, 6.791], [5.511, 1.941, 7.051], [6.13, 9.341, 7.117], [-0.106, 5.634, 7.039], [4.219, 0.41, 7.279], [4.877, 7.751, 7.337], [-1.373, 4.077, 7.268], [0.362, 9.639, 7.367], [5.968, 5.962, 7.28], [-0.313, 2.286, 7.219], [-2.671, 10.844, 7.49], [2.915, 7.151, 7.466], [8.535, 3.494, 7.503], [-1.581, 9.028, 7.553], [9.625, 1.686, 7.518], [4.041, 5.348, 7.56], [8.353, 0.104, 7.786], [2.718, 3.819, 7.782], [-2.9, 7.495, 7.772], [2.447, 9.142, 8.124], [1.715, 1.842, 8.053], [8.031, 5.509, 8.004], [7.241, 1.947, 8.286], [-3.96, 9.352, 8.284], [1.634, 5.61, 8.177], [0.399, 9.996, 9.388], [2.656, -0.039, 9.589], [8.93, 3.649, 9.57], [2.229, 3.737, 9.779], [-3.426, 7.376, 9.76], [0.808, 7.394, 9.766], [2.032, 9.006, 10.244], [7.891, 5.435, 10.16], [1.564, 1.754, 10.156], [6.28, 8.868, 10.44], [5.606, 2.12, 13.9], [5.179, 10.707, 10.62], [-5.685, 8.623, 13.821], [-3.58, 9.357, 10.532], [7.613, 2.053, 10.488], [1.831, 5.634, 10.618], [-1.458, 3.529, 11.257], [5.082, 5.427, 13.038], [-0.718, 10.842, 10.992], [6.795, 5.753, 11.825], [4.429, 2.803, 8.57], [-0.344, 2.53, 9.309], [-1.22, 6.463, 8.549], [-1.512, 8.898, 10.811], [-4.104, 8.522, 12.344], [-0.1, 4.847, 10.307], [3.049, 11.091, 9.868], [-3.612, 3.59, 11.824], [1.323, 5.054, 12.326], [-2.271, 5.503, 11.242], [-1.368, 3.719, 13.109], [0.39, 2.555, 11.615], [6.508, 3.798, 10.063], [0.959, 9.817, 11.767], [-0.258, 11.615, 12.905], [-6.908, 7.417, 12.549], [-7.177, 9.054, 14.863], [-5.561, 6.636, 14.307], [7.184, 11.178, 10.423], [5.001, 3.462, 12.355], [-2.236, 1.608, 11.025], [5.146, 10.3, 8.635], [-4.357, 9.171, 15.02], [3.247, 1.722, 11.23], [2.088, 7.48, 11.677], [-2.583, 10.568, 12.008], [6.038, 6.167, 9.328], [-6.129, 10.246, 12.614], [0.676, 12.304, 10.441], [7.055, 1.571, 12.406], [3.223, 7.175, 9.574], [3.816, 9.267, 11.231], [6.755, 1.354, 15.158], [3.761, 5.417, 11.419], [3.686, 5.452, 14.263], [6.164, 4.077, 14.27], [4.03, 2.332, 14.883]], "held_atoms": [0, 1, 2, 3, 4, 5, 6, 7, 8, 9, 10, 11, 12, 13, 14, 15, 16, 17, 18, 19, 20, 21, 22, 23, 24, 25, 26, 27, 28, 29, 30, 31, 32, 33, 34, 35, 36, 37, 38, 39, 40, 41, 42, 43, 44, 45, 46, 47], "kicked_atoms": [91, 133, 137, 115, 136], "direction_of_the_kick": [0, 0, 1], "moves_of_over_0.2_Å_by_the_end_of_the_trial_at_4.253_eV": {"O 81": [0.03, 0.18, -0.11], "Hf 91": [-0.2, 2.62, 4.72], "Hf 95": [0.05, -0.09, 0.24], "Hf 98": [-0.12, 0.16, -0.01], "Hf 99": [-0.05, 0.05, -0.24], "F 104": [-0.05, 0.03, -0.43], "F 108": [0.16, -0.16, 0.21], "F 111": [0.18, 0.37, -0.07], "F 113": [0.03, -0.1, 0.24], "F 114": [-0.26, 0.02, -0.02], "F 115": [-1.02, 3.45, 6.03], "F 120": [0.52, 0.32, 0.76], "F 123": [-0.05, 0.25, -0.1], "F 126": [0.17, -0.16, -0.06], "F 127": [-0.13, -0.17, -0.03], "F 129": [0.0, 0.02, 0.28], "F 130": [0.48, -0.65, -0.06], "F 133": [-0.22, 2.18, 4.43], "F 135": [-0.05, 0.25, 0.07], "F 136": [-0.57, 0.39, 2.59], "F 137": [1.25, 4.26, 4.1]}}, "run_times": ["r²SCAN relaxation in VASP (138 atoms): 2,851 s on 32 vCPUs (AMD EPYC).", "single point in VASP (r²SCAN), 9 runs (133 to 138 atoms): 138 to 924 s each on 32 vCPUs (AMD EPYC, Intel Xeon).", "single points of a free atom or molecule in VASP, in several spin states (r²SCAN), 6 runs (5 atoms): 302 to 1,795 s each on 16 vCPUs (AMD EPYC, Intel Xeon).", "a leg of a r²SCAN trajectory in VASP, 21 runs (138 atoms): 2,489 to 6,782 s each on 32 vCPUs (AMD EPYC, Intel Xeon).", "single points in VASP (r²SCAN, r²SCAN+rVV10, PBEsol, RPBE), 2 runs (133 to 138 atoms): 276 to 866 s each on 32 vCPUs (AMD EPYC).", "single points of a free atom or molecule in VASP, in several spin states (r²SCAN, r²SCAN+rVV10, PBEsol, RPBE) (5 atoms): 355 s on 16 vCPUs (AMD EPYC).", "r²SCAN single point in VASP, with Bader's charges by critic2 (138 atoms): 181 s on 32 vCPUs (AMD EPYC).", "single points in VASP (r²SCAN, HSE06), 2 runs (133 to 138 atoms): 1,507 to 2,096 s each on 32 vCPUs (AMD EPYC).", "single points of a free atom or molecule in VASP, in several spin states (r²SCAN, HSE06) (5 atoms): 315 s on 16 vCPUs (Intel Xeon)."]}